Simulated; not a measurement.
{"formula": "Sr2FeCrO6", "space_group": "P1", "property": "magnetic ground state among collinear orders", "method": {"name": "r²SCAN+U (U = 2.5 eV on Fe and 1 eV on Cr)", "program": "dft", "known_error": "On oxides and halides with a U in our tests, it told rightly whether a magnet has a net moment or is an antiferromagnet in 158 of 184, missed measured ordered moments by 0.3 μB on average, and gave an order to 10 of 11 that really have none. Its competing phases and elements may have used any of our builds. Put on one zero, their energies agreed within 0.13 meV per atom in nine of ten, but about one magnetic run in fifty ended in another state."}, "notes": ["The moments are spins alone, and a site's is that within a sphere whose radius is about 0.4 of its atom's shortest bond.", "A label such as O2 counts that element's sites, in the structure's order.", "In our tests on oxides, the gap in r²SCAN with a U missed measured ones by 0.5 eV on average, and was about as often too wide as too narrow.", "With a U, an order of the d orbitals can distort a crystal far more than it really does."], "caution": "Some of these results are doubtful; see the notes after them.", "structure": {"cell": {"a": 5.433, "b": 5.433, "c": 5.442, "alpha": 118.97, "beta": 118.97, "gamma": 91.7}, "sites": [["Sr", "1a", 0, 0, 0], ["Sr", "1a", 0.4989, 0.5003, 0.9994], ["Fe", "1a", 0.7516, 0.2527, 0.5066], ["Cr", "1a", 0.2552, 0.7546, 0.5091], ["O", "1a", 0.0084, 0.0005, 0.4976], ["O", "1a", 0.0123, 0.5223, 0.5046], ["O", "1a", 0.4595, 0.957, 0.4461], ["O", "1a", 0.4882, 0.501, 0.4922], ["O", "1a", 0.5014, 0.9999, 0.9755], ["O", "1a", 0.9798, 0.4833, 0.9935]], "relaxed_in": "r²SCAN+U (U = 2.5 eV on Fe and 1 eV on Cr)", "starting_structure": "a calculated one from the Alexandria database"}, "values": {"magnetic_order": "antiferromagnetic", "kind_of_order_is_decided_in_this_method": true, "net_moment_μB_per_formula_unit": 0.0, "site_moments_μB": {"Fe": [3.84, -3.84], "Cr": [0.94, -0.94], "O2": [0.13, -0.13], "O4": [0.07, -0.07], "O1": [0.1, -0.1], "O5": [0.03, -0.03], "O6": [0.15, -0.15]}, "list_of_orders_from_another_structure_or_filling": [{"order": "the ground state's order (spins opposed in half of the Cr–Fe pairs at 3.81 Å and half at 3.89 Å)", "energy_meV_per_magnetic_atom": -19.4}, {"order": "spins opposed in none of the Cr–Fe pairs at 3.81 Å and half at 3.89 Å", "energy_meV_per_magnetic_atom": -3.8}, {"order": "spins opposed in none of the Cr–Fe pairs at 3.81 Å and all at 3.89 Å", "energy_meV_per_magnetic_atom": -3.2}, {"order": "Cr opposed to Fe (spins opposed in all of the Cr–Fe pairs at 3.81 Å and all at 3.89 Å)", "energy_meV_per_magnetic_atom": -1.3}, {"order": "parallel spins", "energy_meV_per_magnetic_atom": 0}]}, "ground_state": {"method": "r²SCAN+U", "program": "dft", "energy_above_hull_meV_per_atom": 70}, "notes_on_the_results": {"notes": ["By their coarse meshes of k-points, the list's energies can be several meV off.", "The runs in the list of orders had another structure, spin state or filling of the orbitals than the ground state, so their energies don't measure the coupling of its spins.", "The crystal's structure is within 0.1 Å of space group Cm.", "The crystal's relaxation began in space group I4/mmm with 10 atoms in the primitive cell, and didn't keep that symmetry.", "Spins are parallel out to 3.77 Å, and opposed in all of the Cr–Fe pairs at 3.80 Å and in 2/3 at 3.90 Å. The spins form (0 1 −1) layers 2.2 Å apart, two up and two down. In the usual tetragonal axes of the undistorted crystal, they are (101) layers. The pairs that O bridges at over 140° are Cr–O–Fe at 3.77 Å (165°) and 3.92 Å (173°), all parallel; Cr–O–Fe at 3.80 Å (178°), all opposed; and Cr–O–Fe at 3.90 Å (174 to 176°), 2/3 opposed.", "This is the lowest state found from 15 collinear starts. The list's distances and energies, per Fe or Cr atom, are from rougher runs with fewer k-points, on the structure to which parallel spins first relaxed. With the two compared states relaxed and with the full k-points, this state lies 3.0 meV per Fe or Cr atom below parallel spins. The list leaves out further states, from −0.7 up. In the list, the state at −1.3 is a metal.", "Parallel spins gain 23 meV per Fe or Cr atom by a distortion that changes the crystal's symmetry, to which an opposed order led, and the comparison allows for that.", "The electrons with a U may settle in several states, and this is the lowest that a search found in this cell. The orbitals with a U have less symmetry than the starting structure, and the atoms were free to follow."]}}